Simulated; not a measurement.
{"formula": "ScGaO3", "space_group": "R-3", "property": "Seebeck coefficient against doping and temperature", "of": {"carriers": "electrons"}, "method": {"name": "Boltzmann equation at a constant relaxation time, on r²SCAN's bands with spin–orbit coupling", "program": "The DFT code and BoltzTraP2 26.3.1", "known_error": "In our only tests with gaps over 1 eV in r²SCAN, on three oxides and TiCoSb, whose gaps reach 2.2 eV, it fell short of all 14 measured coefficients, typically by a third."}, "notes": ["BoltzTraP2 interpolated the bands from 321 k-points that symmetry leaves distinct, and misses further points near the edges by about 2 meV.", "Each mass is that of one parabolic band with as many electrons and the same conductivity or Seebeck coefficient.", "The values without an axis are for grains of all orientations side by side.", "While one sign of carrier conducts, the coefficient depends on how the relaxation time changes with energy, and not on its length. The second set of values has scattering in proportion to the density of states, which in doped crystals missed measurements by more, nearly always falling short, and sometimes had the wrong sign.", "Doping only moves the Fermi level in the static crystal's bands, which is crude at 10²¹ per cm³. Phonon drag and polarons are left out, and whether the crystal can be so doped or so heated isn't calculated.", "The remaining notes are on the crystal's structure and ground state.", "The gap in r²SCAN is typically 20 to 30% too narrow, by our tests."], "caution": "Some of these results are doubtful; see the notes after them.", "values": {"net_doping_per_cm3": [1e+18, 1e+19, 1e+20, 1e+21], "seebeck_coefficient_microvolt_per_K": {"300 K": [-776, -578, -381, -191], "600 K": [-834, -636, -437, -238], "900 K": [-862, -663, -465, -266]}, "seebeck_coefficient_with_scattering_by_density_of_states_microvolt_per_K": {"300 K": [-718, -520, -326, -165], "600 K": [-825, -627, -429, -238], "900 K": [-860, -662, -464, -266]}, "seebeck_coefficient_by_axis_microvolt_per_K": {"a": {"300 K": [-780, -582, -385, -194], "600 K": [-836, -638, -440, -241], "900 K": [-864, -666, -467, -268]}, "c": {"300 K": [-763, -565, -368, -179], "600 K": [-824, -625, -427, -229], "900 K": [-852, -653, -455, -256]}}, "conductivity_over_relaxation_time_1e18_per_ohm_m_s": {"300 K": [0.012, 0.12, 1.2, 11], "600 K": [0.0098, 0.098, 0.97, 9.5], "900 K": [0.0087, 0.087, 0.87, 8.5]}, "conductivity_over_relaxation_time_by_axis_1e18_per_ohm_m_s": {"a": {"300 K": [0.014, 0.14, 1.4, 13], "600 K": [0.012, 0.12, 1.2, 11], "900 K": [0.011, 0.11, 1.1, 10]}, "c": {"300 K": [0.0077, 0.077, 0.76, 6.9], "600 K": [0.0059, 0.059, 0.58, 5.6], "900 K": [0.005, 0.05, 0.5, 4.8]}}, "fermi_level_above_the_conduction_band_bottom_eV": {"300 K": [-0.17, -0.11, -0.05, 0.02], "600 K": [-0.39, -0.27, -0.15, -0.03], "900 K": [-0.63, -0.45, -0.27, -0.08]}, "conductivity_mass_in_electron_masses": {"300 K": [2.4, 2.4, 2.4, 2.6], "600 K": [2.9, 2.9, 2.9, 3.0], "900 K": [3.2, 3.2, 3.2, 3.3]}, "seebeck_mass_in_electron_masses": {"300 K": [8.9, 8.9, 9.0, 8.9], "600 K": [7.0, 7.0, 7.0, 6.7], "900 K": [5.8, 5.8, 5.8, 5.5]}, "highest_power_factor_over_relaxation_time_1e10_W_per_m_K2_s": {"300 K": 40, "600 K": 54, "900 K": 60}, "doping_at_that_power_factor_per_cm3": {"300 K": 1e+21, "600 K": 1e+21, "900 K": 1e+21}, "seebeck_coefficient_at_that_power_factor_microvolt_per_K": {"300 K": -191, "600 K": -238, "900 K": -266}, "gap_of_these_bands_eV": 4.9}, "structure": {"cell": {"a": 5.157, "c": 13.856}, "sites": [["Sc", "6c", 0, 0, 0.141], ["Ga", "6c", 0, 0, 0.3519], ["O", "18f", 0.0158, 0.3099, 0.2529]], "relaxed_in": "r²SCAN", "starting_structure": "a calculated one from the Alexandria database"}, "ground_state": {"method": "r²SCAN", "program": "dft", "energy_above_hull_meV_per_atom": 56, "magnetic_order": "none"}, "notes_on_the_results": {"notes": ["The bands have a gap of 4.90 eV, against a gap of 4.90 eV without spin–orbit coupling.", "Within 0.3 eV of their bottom, the conduction bands have minima at a point near k = (0.04, 0.37, 0.63) (6 valleys) and at a point near k = (0.58, −0.3, 0.88) (6 valleys, 0.20 eV higher). Here k is in the reciprocal axes of the conventional cell. Valleys with a barrier of under 15 meV between them count as one.", "The highest power factor is sought among the dopings of 10¹⁷ to 10²¹ per cm³ that give the coefficient the carriers' own sign, and leave the Fermi level within 0.5 eV of the gap. At 300, 600 and 900 K it is still rising at one of those limits.", "The remaining notes are on the crystal's structure and ground state.", "The crystal lies 56 meV per atom above another structure of this formula, one from the Materials Project in space group P6_3cm."]}, "run_times": {"this_property": ["r²SCAN+SOC single point with band energies, 2 runs (10 atoms, 98 k-points): 13 s (bands at 60 k-points) and 33 s (bands at 301 k-points) on 16 vCPUs (Intel Xeon).", "BoltzTraP2, band interpolation and Boltzmann transport (10 atoms, 12 bands, 321 irreducible k-points): 9 s on 4 vCPUs (AMD EPYC).", "BoltzTraP2, band interpolation and search for valleys (10 atoms, 12 bands, 321 irreducible k-points): 3 s on 4 vCPUs (AMD EPYC).", "Together these used 13 vCPU-minutes."]}}